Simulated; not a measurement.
{"fragment": "BCl3", "formula": "BCl3", "face": "Ru(0001)", "about": "Part of a network of reactions for the thermal atomic layer deposition of Ru on itself. The slab was cut from the crystal at rev-vdW-DF2's lattice (a = 2.711, c = 4.276 Å), and is 6.4 Å thick, with its lowest 50% of atoms held. In rev-vdW-DF2's tests of this slab with Cl, CO and an adatom, a finer k-mesh than the energies' moved an energy of adsorption by up to 0.01 eV (0.5%), a wider cell (where the site was the same) by 0.01 eV (0.6%), and more held layers by 0.07 eV (3.3%), where the percentages are of those energies' mean size.", "method": "Plane-wave PAW DFT. rev-vdW-DF2 made the structures and vibrations, from starts that learned potentials proposed, and r²SCAN+rVV10, optB88-vdW and RPBE are single points on those structures. optB88-vdW is close kin to rev-vdW-DF2, so their agreement shows little, and RPBE has no dispersion, so it binds large fragments too weakly. A star marks what is adsorbed. Each fragment is alone in its cell on a clean face, where a film that grows is crowded and rough. Energies are electronic, with no zero-point energy unless they say so. The slab is Ru64, with its lowest 32 atoms held, in a cell of 1.02 nm² by 22.5 Å, with a dipole correction. Its k-mesh is 2×2 shifted for structures and 3×3 shifted for energies, which are extrapolated from a Gaussian smearing of 0.2 eV. Each energy had a search for lower electronic states. rev-vdW-DF2's also tested for a magnet, and the other methods have spin only where it found one. Free molecules and solids were relaxed in rev-vdW-DF2 too, in cells and meshes of their own, and each method has one cutoff for them and the slab. Atoms count as bonded within 1.22 times the sum of their covalent radii plus 0.1 Å, and hollows of different stacking aren't told apart. Wavenumbers are with the slab held still, so by the reduced mass the stretch of a bond to one of its atoms is too low, by up to about half where that atom is much the lighter.", "search": "The learned potential PET-MAD relaxed 112 starts, which were made by docking it at random sites. It then tried 64 changes to the lowest. Another learned potential relaxed 144 more starts. DFT relaxed 2 of the proposed structures.", "known_errors": ["Against 9 binding energies of H, O and small molecules on Ru, Rh and Ir, derived from measurements, the mean absolute error was 0.33 eV (29% of the mean size) in rev-vdW-DF2, 0.49 (43%) in r²SCAN+rVV10, 0.33 (29%) in optB88-vdW and 0.29 (25%) in RPBE. In rev-vdW-DF2, all of them were too strong. RPBE's error is mostly that of NH₃ and two alkanes, which it binds too weakly or not at all. In rev-vdW-DF2, 7 differences between them of over 0.2 eV (0.61 on average) were 25% off, and 100% had the right sign. So rev-vdW-DF2 missed our pass mark (0.2 eV and 25%, with differences under 50% off and 85% right in sign). Trends between faces are barely tested. No measured case had a halogen, a precursor or a large ligand, or was on Mo or a compound.", "A random 75 early fragments were searched again, about three times as hard and from another seed. In rev-vdW-DF2 that found a state over 0.1 eV lower (3% of a mean formation energy) in 6 of them, by at most 0.8 eV. The larger ones among them had had about 50 to 65 starts on PET-MAD, where later ones have 112."], "first_starts_that_became_something_else_on_PET-MAD": {"BCl2* + Cl*": 27, "BCl* + 2 Cl*": 1}, "adsorption_energy_eV": {"reaction": "BCl3(g) → BCl3*", "rev-vdW-DF2": -1.66, "r²SCAN+rVV10": -2.03, "optB88-vdW": -1.54, "RPBE": -0.31, "range": "1.72 eV, 124% of their mean size (0.49 eV without RPBE)", "signs": "agree"}, "formation_energy_eV": {"reaction": "3 HCl(g) + BH3(g) → BCl3* + 3 H2(g)", "rev-vdW-DF2": -4.07, "r²SCAN+rVV10": -4.44, "optB88-vdW": -3.97, "RPBE": -2.44, "range": "2.00 eV, 54% of their mean size (0.47 eV without RPBE)", "signs": "agree"}, "desorption": {"about": "Whole, by detailed balance with an ideal gas, assuming that every collision sticks with no barrier, on 15 sites a nm². It may react sooner. The adsorbate's atoms vibrate harmonically on a rigid slab, with imaginary modes and those under 50 cm⁻¹ raised to that, which understates the entropy of what is loosely bound.", "°C": [200, 300, 400], "rev-vdW-DF2_zero_point_change_on_adsorbing_eV": -0.02, "free_energy_of_adsorption_at_10_Pa_eV": {"rev-vdW-DF2": [-0.45, -0.21, 0.03], "r²SCAN+rVV10": [-0.82, -0.58, -0.34], "optB88-vdW": [-0.34, -0.09, 0.15]}, "log10_rate_constant_per_s": {"rev-vdW-DF2": [-0.9, 2.0, 4.1], "r²SCAN+rVV10": [-4.9, -1.3, 1.2], "optB88-vdW": [0.3, 3.0, 4.9], "range": [5.2, 4.3, 3.7]}, "unbound_at_this_structure_or_too_weakly_bound_for_a_rate_in": ["RPBE"]}, "in_rev-vdW-DF2": {"bonded": "Cl to 1 Ru (×3); B to 3 Ru", "bonds_to_the_slab_Å": {"Cl1–Ru(s)": [2.45], "B2–Ru(s)": [2.35, 2.37, 2.37], "Cl3–Ru(s)": [2.45], "Cl4–Ru(s)": [2.45]}, "own_bonds_Å": {"Cl1–B2": 1.91, "B2–Cl3": 1.91, "B2–Cl4": 1.91}, "bader_charge_e": -0.52, "bader_charges_e": {"Cl1": -0.55, "B2": 1.13, "Cl3": -0.55, "Cl4": -0.55}, "work_function_eV": {"clean": 5.3, "with_it": 4.97}, "d_band_centre_of_the_bonded_atoms_when_clean_eV": -1.46, "largest_move_of_a_slab_atom_Å": 0.09, "wavenumbers_cm-1": "45 48 49 197 197 197 200 201 310 387 528 529", "structure_Å": "Cl1 0.00 0.00 2.51; B2 -1.53 0.89 1.79; Cl3 -1.53 2.65 2.51; Cl4 -3.07 0.00 2.51; Ru(s) -0.15 0.09 0.07; Ru(s) -2.95 0.09 0.07; Ru(s) -1.55 2.52 0.07"}, "run_times": ["a search for a fragment's poses with the learned potential PET-MAD (68 atoms): 322 s on 16 vCPUs (AMD EPYC).", "relaxations with a learned potential, and not DFT (68 atoms): 21 s on one shared H100.", "rev-vdW-DF2 relaxation of a slab, 3 runs (64 to 68 atoms): 29 to 108 s each on 16 vCPUs (AMD EPYC, Intel Xeon).", "rev-vdW-DF2 single point on a slab, with a search for lower electronic states, 3 runs (64 to 68 atoms): 16 to 310 s each on 16 vCPUs (AMD EPYC).", "r²SCAN+rVV10 single point on a slab, with a search for lower electronic states, 2 runs (64 to 68 atoms): 130 to 326 s each on 16 vCPUs (AMD EPYC, Intel Xeon).", "optB88-vdW single point on a slab, with a search for lower electronic states, 2 runs (64 to 68 atoms): 32 to 98 s each on 16 vCPUs (AMD EPYC, Intel Xeon).", "RPBE single point on a slab, with a search for lower electronic states, 2 runs (64 to 68 atoms): 24 to 50 s each on 16 vCPUs (AMD EPYC, Intel Xeon).", "rev-vdW-DF2 force constants of an adsorbate by finite differences in the DFT code (68 atoms): 244 s on 16 vCPUs (AMD EPYC)."]}